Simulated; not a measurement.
{"formula": "Sc5Ga3", "space_group": "P6_3/mcm", "property": "surface energy and work function", "of": {"face": "(0 0 0 1)", "termination": "half a plane of Sc, with Sc3Ga3 at 1.49 Å beneath it as cut"}, "method": {"name": "r²SCAN on a slab", "program": "dft", "known_error": "In our r²SCAN tests, work functions were 0.2 eV too low on average and up to 0.7 (37 faces of 16 crystals), and five elements' mean surface energies within 21% of measurement; compounds' are untested."}, "notes": ["The surface stress is rough: in our test on one face of a metal, it went from 0.8 to 1.9 N/m with the mesh and the thickness.", "The cut leaves half of one plane on each side, and a face that ends in a whole plane can have very different values.", "The cut breaks 24.8 Sc–Sc (2.97 to 3.57 Å) and 21.2 Sc–Ga (2.89 to 3.22 Å) bonds per nm², for the two new faces together.", "The slab is bare and stoichiometric. A learned potential (PET-OMat) chose its cut and starting positions, from which r²SCAN relaxed it, with its middle held. A reconstruction may have been missed, and no other thickness was tried.", "The remaining notes are on the crystal's structure and ground state.", "A real form can lie above another if it is made at high pressure or temperature. DFT can also misrank two forms, as r²SCAN puts rutile above anatase, and hcp Co above bcc."], "caution": "The crystal's structure or ground state is in some doubt; see the notes after the results.", "values": {"surface_energy_J_per_m2": 1.29, "work_function_eV": 3.16, "tensile_surface_stress_averaged_over_directions_N_per_m": 0.1, "outer_atoms_move_out_from_slab_middle_A": {"Sc": -0.08}}, "structure": {"cell": {"a": 8.079, "c": 5.944}, "sites": [["Sc", "4d", "1/3", "2/3", 0], ["Sc", "6g", 0.2449, 0, 0.25], ["Ga", "6g", 0.6028, 0, 0.25]], "relaxed_in": "r²SCAN", "starting_structure": "a calculated one from the Materials Project", "slab": {"atoms": 64, "thickness_A": 11.9, "surface_cell": {"a": 8.08, "b": 13.99, "gamma": 90.0}}}, "ground_state": {"method": "r²SCAN", "program": "dft", "energy_above_hull_meV_per_atom": 19, "magnetic_order": "none"}, "notes_on_the_results": {"notes": ["Another cut of this face gives 1.32 J/m², as the mean of its two sides.", "The remaining notes are on the crystal's structure and ground state.", "Another structure of this formula, one from the Materials Project in space group C2/m, lies 10 meV per atom below the crystal."]}, "run_times": {"this_property": ["The learned potential PET-OMat, first guess at the structure, which DFT may not use (16 atoms): 11 s on 4 vCPUs (AMD EPYC).", "The learned potential PET-OMat, screening and relaxations of candidate slabs, 3 runs (at most 112 atoms): from 63 s (1 face) to 5.2 min (12 faces) on 16 vCPUs (AMD EPYC), summing to 8.4 min.", "r²SCAN relaxation in a fixed cell, 4 runs (cell with vacuum): from 36 s (32 atoms, 25 k-points, 5 steps) to 1.9 min (80 atoms, 12 k-points, 6 steps) on 16 vCPUs (AMD EPYC), summing to 4.5 min.", "r²SCAN single point, 8 runs: from 11 s (16 atoms, 539 k-points) to 2.1 min (80 atoms, 24 k-points, cell with vacuum) on 16 vCPUs (AMD EPYC), summing to 8.1 min.", "Together these used 5.6 vCPU-hours.", "These runs were for 4 cuts of its faces together."]}}